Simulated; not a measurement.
{"formula": "MnN2Br2", "space_group": "C2/m", "property": "magnetic ground state among collinear orders", "method": {"name": "r²SCAN+rVV10", "program": "dft", "known_error": "On insulators without a U in our tests, it told rightly whether a magnet has a net moment or is an antiferromagnet in 124 of 135, missed measured ordered moments by 0.4 μB on average, and gave an order to 9 of 22 that really have none. Its competing phases and elements may have used any of our builds. Put on one zero, their energies agreed within 0.13 meV per atom in nine of ten, but about one magnetic run in fifty ended in another state."}, "notes": ["The moments are spins alone, and a site's is that within a sphere whose radius is about 0.4 of its atom's shortest bond.", "Without a U, the gap in r²SCAN+rVV10 of a compound with moments on an open d shell can be several times too narrow.", "The nearest spins form triangles, whose three spins can't all be opposed. So a non-collinear order, which this search leaves out, may be lower."], "caution": "Some of these results are doubtful; see the notes after them.", "values": {"magnetic_order": "antiferromagnetic", "kind_of_order_is_decided_in_this_method": true, "net_moment_μB_per_formula_unit": 0.0, "site_moments_μB": {"Mn": [4.49, -4.49]}, "list_of_orders": [{"order": "the ground state's order (spins opposed in 2/3 of the Mn–Mn pairs at 3.84 Å, 1/3 at 6.64 Å and none at 9.61 Å)", "energy_meV_per_magnetic_atom": -3.5}, {"order": "spins opposed in 1/3 of the Mn–Mn pairs at 3.84 Å, 2/3 at 6.64 Å and none at 9.61 Å", "energy_meV_per_magnetic_atom": -2.8}, {"order": "spins opposed in 2/3 of the Mn–Mn pairs at 3.84 Å, 2/3 at 6.64 Å and all at 9.61 Å", "energy_meV_per_magnetic_atom": -2.1}, {"order": "spins opposed in 2/3 of the Mn–Mn pairs at 3.84 Å, 2/3 at 6.64 Å and none at 9.61 Å", "energy_meV_per_magnetic_atom": -2.1}, {"order": "parallel spins", "energy_meV_per_magnetic_atom": 0}]}, "structure": {"cell": {"a": 6.638, "b": 3.826, "c": 9.622, "beta": 97.59}, "sites": [["Mn", "2a", 0, 0, 0], ["N", "4i", 0.0554, 0, 0.4627], ["Br", "4i", 0.3631, 0, 0.1588]], "relaxed_in": "r²SCAN+rVV10", "starting_structure": "a calculated one from the Alexandria database"}, "ground_state": {"method": "r²SCAN+rVV10", "program": "dft", "energy_above_hull_meV_per_atom": 7}, "notes_on_the_results": {"notes": ["By their coarse meshes of k-points, the list's energies can be several meV off.", "Spins are opposed in 2/3 of the Mn–Mn pairs at 3.83 Å. The spins form (010) layers 1.9 Å apart, two up and two down.", "This is the lowest state found from 12 collinear starts. The list's distances and energies, per Mn, are from rougher runs with fewer k-points, on the structure relaxed from parallel spins. With the two compared states relaxed and with the full k-points, this state lies 3.8 meV per Mn below parallel spins. In rougher runs, whose k-points may differ, another magnetic order lies only 0.7 meV per Mn above the one that is given, and has a gap in r²SCAN+rVV10 that is about 0.3 eV narrower. The list leaves out further states, from 0.0 up.", "In its magnetic order, a distortion shifts atoms by up to 0.01 Å, which is averaged out in the structure that is given."]}}